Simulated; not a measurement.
{"material": "amorphous SiO₂/largely crystalline HfO₂ with an oxide layer of 50% Mo and 50% Y", "family": "dipole layers between amorphous silica and largely crystalline hafnia", "design": {"dopant": "Y", "codopant": "Mo", "share": 50}, "added_cations_1e14_per_cm2": {"Mo": 3.63, "Y": 3.63}, "method": "Learned potentials made this structure. NEP89 quenched the two films, and PET-MAD relaxed them, and then, with every mass set to 25 u, melted the middle of the stack at 5000 K, held it at 3200 K for 4.5 ps, cooled it to 1400 K in 9 ps and then to 100 K, and relaxed it. r²SCAN at 500 eV (PAW, Γ point, dipole correction) then relaxed it for up to 12 steps, towards 0.12 eV/Å. Atoms tagged 0 stayed where the potentials put them, and those tagged 2 moved as one body. The undoped stacks' and crystalline oxides' values were calculated beforehand in the DFT code, with the same PAW files. A threshold shift is the vacuum step of a blank, which is the same stack with a layer of HfO₂, less this stack's.", "check_against_measurements": "This method missed its check: for six elements, differences between mean shifts were 0.32 V off, where 0.25 was allowed and predicting no change gives 0.44. That supports a large change's direction, and not its size. The other quantities are unchecked. No measured shift was compared for Mo. Measured with Y alone, in other stacks: −0.14 V for 0.1 nm of its oxide, and −0.22 V for 0.7 nm (Zheng et al., IEEE Transactions on Electron Devices, 2022).", "limits": "There is no silicon channel, gate metal or fixed charge, and the layer was put at the interface by hand. The potentials have no explicit long-range electrostatics. PET-MAD's energies favour large dipoles more than r²SCAN's do, so it probably exaggerates differences between layers. The slab's free faces can set its gap. The melt's height is fixed by an assumed volume for each oxide, which the added thickness mostly repeats.", "note": "This is one small glass. Its step scatters from glass to glass by 0.6 to 1.2 V, depending on the layer, so only the mean of many is a prediction. A state's shares are as the DFT code divides it among the atoms, and another division would give other shares.", "zero_of_the_shifts": "The blank only adds HfO₂ to HfO₂, which should shift nothing, yet its vacuum step lies 0.26 ± 0.05 V from that of the stack with no layer, for an unknown cause. So the zero of these shifts is unsure by about that much, and those from the blank were mostly more negative than the measured ones. This layer's mean shift is negative from the blank and positive from the stack with no layer, so the calculation doesn't show which way it moves a threshold.", "threshold_shift_of_all_cells_V": {"mean": -0.226, "standard_error": 0.074, "cells": 128, "mean_from_the_stack_with_no_layer": 0.039}, "r2SCAN": {"vacuum_step_hafnia_less_silica_eV": -1.035, "slab_gap_eV": 2.969, "highest_filled_state_shares": {"O": 0.95, "Si": 0.0, "Hf": 0.05, "Mo": 0.0, "Y": 0.0}, "lowest_empty_state_shares": {"O": 0.38, "Si": 0.0, "Hf": 0.05, "Mo": 0.56, "Y": 0.01}, "threshold_shift_V": -0.889, "largest_force_left_eV_per_angstrom": 0.107, "dopants": {"Mo": {"effective_coordination_number": 4.05, "oxygen_bond_angstrom": 1.782, "share_of_its_oxygens_on_Si": 0.06, "share_of_its_oxygens_on_Hf": 0.41}, "Y": {"effective_coordination_number": 5.21, "oxygen_bond_angstrom": 2.269, "share_of_its_oxygens_on_Si": 0.39, "share_of_its_oxygens_on_Hf": 0.35}}, "Si_O_Si_bridges": 43, "oxygens_on_one_Si": 10, "O_O_bonds": 0}, "structure_from_the_learned_potentials": {"cell_angstrom": [10.5, 10.5, 30.0], "elements": "O O O O O Si O Si O O O O Si O Si O Si O Si O O O O Si O Si Si Si O Si O O O Si O Si Si O Si Si O O Si O O Si O Si O O O O O O O Si Si O O O O Si O O O O O O Si O O Si O O O O Hf O Hf Hf Hf Hf O O O O O O O Hf O O O O O O Hf O Hf Hf O O O O O O Hf O O O O Hf O Hf O O O Hf O Hf O O O O Hf O O O O O Hf Hf Hf O O Hf Hf O O Hf O Hf Hf Hf Mo Y O O O Mo Y O Y O O O O O O Mo O Y O O O O Mo O O O", "tags": "11101000101010011001111111101001000111111101001000110011101000000100001011211122222121222121112122121111212211212121222222112212221211111211211211111111111111111111111111", "positions_angstrom": [[3.491, 1.88, 10.098], [3.536, 6.179, 11.744], [6.104, 5.63, 11.364], [7.817, 4.798, 8.02], [0.896, 2.465, 14.543], [1.522, 1.25, 6.269], [5.402, 3.393, 7.763], [4.64, 0.647, 6.4], [5.78, 0.484, 13.03], [2.52, 8.545, 5.449], [4.168, 4.631, 9.798], [1.077, 5.396, 6.75], [4.361, 0.648, 9.47], [9.558, 6.74, 7.981], [8.636, 4.002, 6.863], [9.313, 1.356, 9.601], [2.317, 7.122, 11.273], [3.071, 0.876, 6.155], [10.462, 2.067, 8.622], [0.066, 9.251, 12.783], [2.401, 7.538, 9.724], [7.64, 6.862, 9.739], [2.446, 10.388, 13.674], [7.08, 4.198, 17.87], [9.894, 1.889, 12.284], [10.022, 5.564, 11.592], [1.517, 9.802, 12.463], [1.106, 8.886, 6.166], [6.097, 2.973, 17.614], [4.436, 5.568, 5.768], [0.708, 10.421, 5.706], [0.929, 2.658, 9.814], [4.964, 9.688, 5.766], [10.241, 6.297, 6.561], [1.336, 2.779, 5.663], [6.567, 0.648, 11.649], [4.603, 5.003, 11.318], [7.332, 2.111, 11.381], [1.997, 1.914, 10.797], [8.837, 1.398, 11.176], [0.86, 6.472, 11.538], [8.319, 3.605, 18.743], [2.011, 4.146, 6.296], [8.113, 10.424, 11.616], [1.316, 8.785, 7.793], [4.153, 4.334, 8.247], [1.901, 2.793, 12.157], [5.995, 3.208, 6.238], [0.04, 7.7, 5.783], [4.352, 5.691, 7.388], [9.545, 5.073, 10.099], [8.725, 6.515, 12.056], [7.597, 3.036, 6.133], [9.241, 5.176, 5.894], [3.216, 10.017, 9.499], [0.511, 2.895, 13.016], [7.205, 6.797, 11.316], [9.753, 3.099, 7.604], [7.394, 5.062, 16.528], [5.626, 4.54, 5.374], [3.855, 8.33, 7.688], [4.02, 8.399, 6.058], [4.667, 7.1, 5.322], [5.421, 1.825, 5.634], [1.115, 1.322, 7.814], [2.553, 8.516, 12.11], [2.792, 3.655, 7.649], [5.012, 0.698, 7.984], [2.661, 8.774, 8.71], [3.067, 4.83, 5.254], [4.606, 3.749, 12.27], [8.626, 5.834, 8.949], [4.938, 6.994, 17.15], [5.658, 5.656, 21.115], [2.172, 2.058, 24.745], [6.635, 0.274, 16.739], [4.061, 9.629, 20.653], [2.005, 1.562, 17.148], [7.421, 8.456, 24.318], [2.17, 5.869, 23.223], [0.421, 8.457, 24.321], [0.422, 3.205, 24.32], [7.422, 6.982, 22.93], [0.327, 0.324, 19.197], [0.42, 9.707, 22.736], [5.844, 3.156, 20.541], [0.422, 1.734, 22.93], [5.672, 7.311, 24.744], [0.422, 4.457, 22.738], [5.45, 6.974, 19.46], [9.169, 9.75, 24.691], [1.17, 7.904, 19.928], [2.168, 5.567, 21.076], [9.284, 1.669, 17.129], [9.17, 2.058, 24.744], [9.218, 5.569, 21.072], [3.922, 8.455, 24.321], [7.42, 1.733, 22.93], [5.536, 1.729, 19.168], [5.67, 5.869, 23.222], [7.433, 0.792, 19.21], [3.761, 2.8, 19.098], [5.613, 0.45, 21.029], [7.594, 2.238, 14.894], [2.171, 7.309, 24.746], [6.446, 8.629, 18.586], [5.67, 0.62, 23.22], [9.171, 7.309, 24.746], [6.736, 5.408, 18.913], [2.309, 7.171, 17.44], [3.919, 4.455, 22.739], [0.114, 9.469, 20.647], [7.42, 9.706, 22.734], [2.77, 0.942, 15.394], [3.919, 9.705, 22.737], [3.999, 0.296, 18.969], [2.168, 9.75, 24.694], [2.17, 0.62, 23.221], [0.421, 6.984, 22.931], [9.171, 0.621, 23.219], [5.671, 2.06, 24.745], [5.67, 4.501, 24.696], [6.279, 8.569, 14.948], [8.956, 8.486, 20.283], [7.421, 3.205, 24.321], [3.921, 1.733, 22.931], [0.869, 5.359, 18.833], [3.921, 6.982, 22.934], [7.419, 4.456, 22.737], [2.168, 4.5, 24.697], [7.589, 4.437, 20.662], [9.171, 5.87, 23.221], [7.345, 9.59, 20.469], [2.096, 2.984, 20.887], [4.015, 9.849, 15.798], [2.151, 1.53, 19.314], [3.871, 4.17, 20.624], [9.17, 4.499, 24.694], [2.226, 0.137, 20.986], [9.261, 1.711, 19.402], [5.671, 9.751, 24.694], [0.441, 4.262, 20.614], [5.584, 8.966, 16.702], [3.921, 3.205, 24.322], [8.406, 5.333, 15.042], [4.595, 9.042, 13.64], [7.506, 4.628, 13.743], [9.113, 0.397, 21.111], [9.224, 3.033, 20.927], [2.135, 6.658, 19.069], [5.649, 3.036, 13.918], [9.878, 4.512, 15.497], [8.535, 8.75, 13.333], [5.606, 0.249, 10.42], [2.528, 4.855, 16.257], [6.696, 8.09, 12.126], [8.836, 10.221, 15.024], [4.084, 2.181, 15.021], [1.528, 0.398, 11.236], [8.093, 0.979, 15.983], [3.657, 7.96, 19.632], [0.86, 3.41, 16.726], [5.766, 8.362, 20.964], [3.801, 5.554, 19.116], [5.017, 4.941, 15.175], [10.327, 4.382, 12.675], [3.863, 5.996, 15.929], [8.766, 7.025, 14.786], [3.524, 7.164, 14.673], [0.506, 2.87, 18.937]]}, "structure_after_r2SCAN": {"cell_angstrom": [10.5, 10.5, 30.0], "elements": "O O O O O Si O Si O O O O Si O Si O Si O Si O O O O Si O Si Si Si O Si O O O Si O Si Si O Si Si O O Si O O Si O Si O O O O O O O Si Si O O O O Si O O O O O O Si O O Si O O O O Hf O Hf Hf Hf Hf O O O O O O O Hf O O O O O O Hf O Hf Hf O O O O O O Hf O O O O Hf O Hf O O O Hf O Hf O O O O Hf O O O O O Hf Hf Hf O O Hf Hf O O Hf O Hf Hf Hf Mo Y O O O Mo Y O Y O O O O O O Mo O Y O O O O Mo O O O", "tags": "11101000101010011001111111101001000111111101001000110011101000000100001011211122222121222121112122121111212211212121222222112212221211111211211211111111111111111111111111", "positions_angstrom": [[3.442, 1.945, 10.034], [3.456, 6.245, 11.762], [6.021, 5.797, 11.277], [7.817, 4.798, 8.02], [0.791, 2.614, 14.464], [1.522, 1.25, 6.269], [5.402, 3.393, 7.763], [4.64, 0.647, 6.4], [5.67, 0.848, 13.001], [2.52, 8.545, 5.449], [4.117, 4.678, 9.788], [1.077, 5.396, 6.75], [4.319, 0.695, 9.451], [9.558, 6.74, 7.981], [8.636, 4.002, 6.863], [9.324, 1.35, 9.578], [2.269, 7.211, 11.273], [3.071, 0.876, 6.155], [10.462, 2.067, 8.622], [-0.045, 9.388, 12.645], [2.41, 7.544, 9.712], [7.641, 6.898, 9.675], [2.295, 10.59, 13.551], [6.765, 4.546, 17.664], [9.826, 2.049, 12.208], [9.973, 5.688, 11.57], [1.406, 9.932, 12.351], [1.106, 8.886, 6.166], [5.766, 3.341, 17.362], [4.436, 5.568, 5.768], [0.708, 10.421, 5.706], [0.901, 2.769, 9.757], [4.964, 9.688, 5.766], [10.241, 6.297, 6.561], [1.336, 2.779, 5.663], [6.48, 0.938, 11.627], [4.556, 5.113, 11.29], [7.3, 2.32, 11.181], [1.957, 2.021, 10.739], [8.772, 1.538, 11.111], [0.793, 6.611, 11.521], [8.002, 3.937, 18.516], [2.011, 4.146, 6.296], [7.994, 10.648, 11.656], [1.316, 8.785, 7.793], [4.153, 4.334, 8.247], [1.847, 2.898, 12.099], [5.995, 3.208, 6.238], [0.04, 7.7, 5.783], [4.352, 5.691, 7.388], [9.533, 5.105, 10.106], [8.675, 6.624, 12.006], [7.597, 3.036, 6.133], [9.241, 5.176, 5.894], [3.205, 10.034, 9.488], [0.443, 3.036, 12.932], [7.166, 6.917, 11.237], [9.753, 3.099, 7.604], [7.143, 5.415, 16.344], [5.626, 4.54, 5.374], [3.855, 8.33, 7.688], [4.02, 8.399, 6.058], [4.667, 7.1, 5.322], [5.421, 1.825, 5.634], [1.115, 1.322, 7.814], [2.467, 8.659, 12.032], [2.792, 3.655, 7.649], [5.012, 0.698, 7.984], [2.661, 8.774, 8.71], [3.067, 4.83, 5.254], [4.599, 3.857, 12.237], [8.626, 5.834, 8.949], [4.668, 7.385, 16.98], [5.303, 6.028, 20.888], [1.851, 2.431, 24.518], [6.507, 0.601, 16.473], [3.756, 9.981, 20.445], [1.74, 1.875, 17.024], [7.101, 8.829, 24.091], [1.85, 6.243, 22.996], [0.101, 8.83, 24.093], [0.101, 3.579, 24.093], [7.101, 7.356, 22.703], [0.02, 0.678, 18.995], [0.1, 10.081, 22.508], [5.539, 3.532, 20.319], [0.102, 2.108, 22.703], [5.352, 7.684, 24.517], [0.101, 4.83, 22.51], [5.137, 7.339, 19.25], [8.849, 10.123, 24.464], [0.818, 8.279, 19.601], [1.845, 5.964, 20.829], [9.093, 1.971, 16.948], [8.85, 2.431, 24.517], [8.909, 5.939, 20.829], [3.602, 8.829, 24.094], [7.1, 2.106, 22.703], [5.221, 2.101, 18.968], [5.35, 6.242, 22.995], [7.114, 1.164, 18.974], [3.448, 3.176, 18.899], [5.301, 0.825, 20.809], [7.507, 2.535, 14.656], [1.85, 7.682, 24.519], [6.199, 8.991, 18.409], [5.35, 0.993, 22.992], [8.851, 7.682, 24.518], [6.411, 5.749, 18.704], [2.041, 7.538, 17.192], [3.599, 4.829, 22.512], [-0.2, 9.822, 20.431], [7.1, 10.08, 22.507], [2.479, 1.239, 15.273], [3.599, 10.079, 22.51], [3.704, 0.658, 18.778], [1.848, 10.124, 24.467], [1.85, 0.994, 22.994], [0.101, 7.357, 22.704], [8.851, 0.994, 22.992], [5.35, 2.433, 24.518], [5.35, 4.874, 24.469], [6.113, 8.859, 14.777], [8.644, 8.848, 20.082], [7.1, 3.578, 24.093], [3.601, 2.107, 22.704], [0.61, 5.676, 18.559], [3.6, 7.355, 22.707], [7.098, 4.83, 22.51], [1.848, 4.874, 24.47], [7.301, 4.785, 20.446], [8.851, 6.243, 22.994], [7.041, 9.958, 20.247], [1.79, 3.365, 20.694], [3.858, 10.198, 15.643], [1.849, 1.876, 19.15], [3.568, 4.558, 20.4], [8.85, 4.872, 24.466], [1.912, 0.479, 20.777], [8.954, 2.059, 19.188], [5.351, 10.124, 24.466], [0.138, 4.636, 20.39], [5.42, 9.315, 16.517], [3.601, 3.578, 24.094], [8.23, 5.606, 14.91], [4.413, 9.415, 13.524], [7.284, 4.966, 13.618], [8.796, 0.764, 20.883], [8.907, 3.403, 20.709], [1.829, 7.024, 18.822], [5.448, 3.334, 14.043], [9.629, 4.659, 15.36], [8.425, 8.936, 13.236], [5.534, 0.367, 10.452], [2.246, 5.243, 16.01], [6.693, 8.249, 11.98], [8.78, 10.49, 14.844], [3.767, 2.51, 14.963], [1.446, 0.51, 11.115], [7.988, 1.262, 15.745], [3.332, 8.3, 19.455], [0.68, 3.775, 16.626], [5.454, 8.735, 20.749], [3.492, 5.916, 18.863], [4.764, 5.335, 15.044], [10.288, 4.524, 12.657], [3.586, 6.392, 15.76], [8.692, 7.285, 14.729], [3.272, 7.547, 14.496], [0.201, 3.218, 18.764]]}, "run_times": ["melt and quench of 2 cells with the learned potential PET-MAD, 64 runs (170 atoms): 2,051 to 5,493 s each on 4 vCPUs (AMD EPYC, Intel Xeon).", "r²SCAN relaxation, 128 runs (170 atoms): 131 to 1,350 s each on 16 vCPUs (AMD EPYC, Intel Xeon).", "HSE06 single point, 4 runs (170 atoms): 487 to 845 s each on 16 vCPUs (AMD EPYC, Intel Xeon)."]}